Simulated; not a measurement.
{"material": "amorphous Si₇₃Al₁₅Na₁₂ oxide", "nominal_atomic_percent": {"Al": 5.46, "Na": 4.37, "O": 63.57, "Si": 26.59}, "how_its_cells_were_made": "The learned potential PET-MAD-S 1.6 cooled 6 melts of about 102 atoms (starting temperature 4200 to 4500 K) at 92 to 99 K/ps, with its pressure corrected to DFT's, to 45% of their starting temperature, and then to 300 K in a few ps. VASP, in r²SCAN+rVV10 without spin, then relaxed each glass's atoms and volume at 0 K. Springs kept the hot anions from pairing. So fast a quench leaves more disorder than a real glass has, and the composition may really crystallise or unmix.", "cell": "Number 2 of 6. One cell's values scatter about the glass's.", "atoms_in_the_cell": {"Al": 5, "Na": 5, "O": 64, "Si": 27}, "structure": {"method": "A learned potential's quench, last relaxed in r²SCAN+rVV10 by our DFT code.", "cubic_cell_side_angstrom": 11.178, "positions_angstrom": {"Al": [[9.09, 10.85, 0.07], [10.61, 2.95, 9.04], [5.93, 7.46, 3.27], [3.23, 4.43, 10.89], [5.45, 8.95, 10.57]], "Na": [[9.64, 0.02, 7.68], [0.96, 2.65, 1.04], [8.34, 8.3, 9.66], [4.1, 8.21, 7.81], [0.77, 6.46, 8.9]], "O": [[3.75, 8.95, 10.2], [7.23, 4.94, 0.01], [5.62, 1.1, 5.43], [4.83, 10.32, 6.94], [10.0, 2.28, 7.48], [5.71, 0.58, 9.13], [8.07, 0.45, 4.66], [4.65, 5.32, 0.09], [2.89, 7.43, 1.32], [9.1, 4.67, 7.08], [1.59, 10.7, 10.64], [6.27, 5.84, 2.23], [9.67, 3.48, 4.97], [10.86, 8.76, 7.45], [6.49, 7.08, 4.85], [4.18, 1.14, 2.37], [6.24, 9.2, 8.89], [3.22, 3.14, 0.94], [9.71, 5.71, 0.19], [3.16, 1.06, 6.4], [2.06, 9.44, 8.43], [1.82, 8.81, 5.93], [2.61, 6.63, 7.71], [8.97, 7.22, 2.23], [5.52, 3.34, 2.36], [3.11, 3.76, 9.32], [10.85, 7.5, 5.13], [0.23, 1.83, 10.15], [8.81, 7.29, 6.93], [0.54, 4.28, 8.68], [9.2, 3.62, 9.85], [9.06, 9.77, 2.96], [1.63, 8.24, 3.47], [1.68, 0.84, 2.99], [0.31, 6.97, 1.51], [10.31, 4.99, 2.73], [10.15, 10.65, 9.76], [6.8, 8.65, 2.45], [7.8, 0.73, 10.82], [10.72, 2.45, 2.95], [4.41, 5.77, 5.91], [10.55, 0.27, 0.88], [4.28, 7.87, 3.42], [3.7, 10.75, 4.42], [9.22, 9.54, 5.62], [5.46, 1.9, 0.19], [1.8, 5.45, 11.11], [7.29, 11.11, 7.14], [7.68, 2.46, 6.32], [1.97, 6.23, 5.16], [5.74, 10.41, 0.24], [2.47, 4.18, 6.74], [3.05, 9.91, 2.09], [8.59, 9.23, 0.5], [8.11, 3.71, 2.82], [10.64, 0.12, 4.28], [0.76, 11.07, 6.84], [0.96, 1.97, 5.23], [6.7, 5.68, 7.06], [1.5, 2.13, 7.91], [8.39, 6.07, 9.15], [6.35, 4.54, 4.58], [1.3, 8.03, 10.51], [6.18, 7.45, 11.15]], "Si": [[1.98, 3.67, 8.21], [8.32, 8.71, 2.0], [1.29, 7.65, 4.91], [6.02, 10.58, 8.07], [8.22, 5.91, 7.54], [10.1, 6.22, 1.68], [3.01, 8.37, 2.62], [9.66, 3.66, 3.37], [2.22, 9.31, 10.05], [1.1, 9.53, 7.18], [1.58, 1.29, 6.56], [0.39, 1.34, 3.84], [7.16, 1.0, 5.88], [0.14, 0.28, 10.61], [6.03, 5.93, 0.48], [2.87, 5.73, 6.45], [4.33, 0.19, 5.76], [5.97, 5.77, 5.6], [4.57, 2.4, 1.43], [3.14, 0.08, 2.96], [6.19, 0.61, 10.73], [8.64, 4.98, 10.39], [6.59, 4.31, 3.0], [1.59, 6.92, 0.52], [9.22, 10.54, 4.33], [9.91, 8.22, 6.22], [9.13, 3.18, 6.47]]}}, "density": {"method": "The volume that VASP's r²SCAN+rVV10 gave after the learned potential's quench.", "known_error": "It was 4% from the measured density (root mean square) in 45 oxide glasses and dense films.", "g_per_cm3": 2.42}, "thermal_conductivity": {"method": "Calculated by the harmonic theory of Allen and Feldman, in r²SCAN+rVV10 without spin, by our plane-wave PAW DFT code. That relaxed the cell's atoms again at its volume, to 0.003 eV/Å, and found its force constants by perturbation theory, at 500 eV and Γ. They were interpolated to 4×4×4 wavevectors, with the long-ranged forces of the Born charges. A mode's diffusivity sums its couplings to the others by the heat flux, and we gave that sum's delta function a Gaussian's standard deviation of 1.4 meV, which is four spacings of the lower half of the modes. The modes have Bose–Einstein statistics, and the structure is frozen at every temperature. Anharmonicity, the long free paths of sound waves, any electrons' heat and a film's interfaces are left out.", "known_error": "It usually reads low, and it failed its check on films. For about 55 bulk oxide glasses at room temperature, it gave a median 0.8 of the measured value, and 0.65 to 1.1 for eight in ten. About a quarter of those were measured as diffusivities, which we multiplied by our own heat capacities. For 19 oxide and nitride films the median was 0.8 too, but that range was 0.5 to 1.6, and it predicted the changes between one laboratory's films no better than assuming none. In–Zn and In–Ga–Zn oxides read 0.45 to 0.75, and no oxide of Hf or Zr could be checked. Other temperatures are nearly unchecked, and the cold values can be much lower still, as Si₃N₄'s was at 100 K.", "at_300_k_w_per_m_k": 1.02, "along_x_y_and_z_at_300_k_w_per_m_k": [1.09, 0.98, 0.976], "by_temperature_w_per_m_k": {"100 K": 0.513, "150 K": 0.709, "200 K": 0.844, "250 K": 0.942, "300 K": 1.02, "400 K": 1.12, "500 K": 1.18, "600 K": 1.22}}, "dielectric_response": {"method": "Perturbation theory in r²SCAN+rVV10 by our DFT code, on a shifted 2×2×2 mesh, with the ions' part from the harmonic modes at Γ. One soft mode can dominate that part in a cell.", "known_error": "These weren't themselves checked against measurements. In 356 oxide cells both constants were a median 2% above those of a method in VASP, whose static constant erred by about 25% against measured oxides. That one was 1.6 to 1.8 times too high for five of nine films with much La or Zr, and only 0.4 to 0.6 of the four highest measured constants, those of Nb₂O₅, SrTa₂O₆, LaLuO₃ and a bismuth borate.", "electronic_dielectric_constant": 2.26, "static_dielectric_constant": 5.33, "mean_born_charges_e": {"Al": 2.63, "Na": 1.09, "O": -1.64, "Si": 3.2}}, "run_times": ["r²SCAN+rVV10 relaxation, perturbation theory with a field and Allen–Feldman sums in our DFT code (101 atoms): 422 s on 16 vCPUs (AMD EPYC)."]}